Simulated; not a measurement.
{"series": "Capture at the (0/-1) level of interstitials in β-Ga₂O₃", "what_changes": "the atom that is put in", "about": "These values are gathered from the members' own records, and the series may have further members that aren't given here. A pair of members is compared in the methods that have both. The methods disagree on it if two put it in opposite orders, each by more than any stated margin, and it's otherwise too close to tell if one is within that margin. Signs are counted likewise. A percentage is null where the mean size is within the margin. Agreement between methods doesn't show that they're right.", "quantities": [{"quantity": "the level above the valence band, in eV", "methods_and_checks": ["DFT, in supercells of 120 to 224 sites, with the screened hybrid HSE06, r²SCAN with 1/ε∞ of exact exchange (DD-r²SCAN), the middle-range hybrid HISS and plain r²SCAN. Each has its own band edges and its own curves, along the line between the two charges' minima. A small v is a vacancy. HSE06's levels passed their lab check, missing 55 measured ones, mostly in Si, Ge and GaN, by 0.13 eV on average (10% of the gap), while HISS's and r²SCAN's failed it. HSE06's differences within a host missed by 0.14 eV, nearly their own mean size, its only three in oxides were about 0.4 eV too shallow, and no gate oxide or silicon nitride was checked."], "members": [{"member": "C_i", "note": "Its own record has further notes.", "DD-r²SCAN": 4.37, "HISS": 4.42, "r²SCAN": 2.67}, {"member": "O_i", "note": "-1 is never the stable charge. Its own record has further notes.", "HSE06": 3.52, "DD-r²SCAN": 4.12, "HISS": 4.32, "r²SCAN": 2.37}]}, {"quantity": "the mean of the two charges' relaxation energies, in eV", "methods_and_checks": ["DFT, in supercells of 120 to 224 sites, with the screened hybrid HSE06, r²SCAN with 1/ε∞ of exact exchange (DD-r²SCAN), the middle-range hybrid HISS and plain r²SCAN. Each has its own band edges and its own curves, along the line between the two charges' minima. A small v is a vacancy. These missed their lab check: 20 in HSE06, mostly in GaN, were too large by 0.17 eV on average (53% of their mean), as an offset and not a factor, though changes within a host were good to 28%."], "members": [{"member": "C_i", "note": "Its own record has further notes. HSE06's, DD-r²SCAN's, HISS's and r²SCAN's rest on an extended curve."}, {"member": "O_i", "note": "-1 is never the stable charge. Its own record has further notes. HSE06's, DD-r²SCAN's, HISS's and r²SCAN's rest on an extended curve.", "DD-r²SCAN": 4.05, "HISS": 4.4}]}, {"quantity": "the classical barrier to capturing an electron, in eV, where the level is in the gap and the curves give one under 2.5", "methods_and_checks": ["DFT, in supercells of 120 to 224 sites, with the screened hybrid HSE06, r²SCAN with 1/ε∞ of exact exchange (DD-r²SCAN), the middle-range hybrid HISS and plain r²SCAN. Each has its own band edges and its own curves, along the line between the two charges' minima. A small v is a vacancy. These missed their lab check: half of 16 in HSE06 were 0.12 to 2.3 eV where the measured activation energy is under 0.09, so a high one doesn't show that the real capture is slow."], "members": [{"member": "C_i", "note": "Its own record has further notes.", "HSE06": 1.92, "DD-r²SCAN": 1.86, "HISS": 1.89, "r²SCAN": 1.92}, {"member": "O_i", "note": "-1 is never the stable charge. Its own record has further notes. HSE06's and r²SCAN's rest on an extended curve."}]}, {"quantity": "the classical barrier to capturing a hole, in eV, where the level is in the gap and the curves give one under 2.5", "methods_and_checks": ["DFT, in supercells of 120 to 224 sites, with the screened hybrid HSE06, r²SCAN with 1/ε∞ of exact exchange (DD-r²SCAN), the middle-range hybrid HISS and plain r²SCAN. Each has its own band edges and its own curves, along the line between the two charges' minima. A small v is a vacancy. These missed their lab check: half of 16 in HSE06 were 0.12 to 2.3 eV where the measured activation energy is under 0.09, so a high one doesn't show that the real capture is slow."], "members": [{"member": "C_i", "note": "Its own record has further notes."}, {"member": "O_i", "note": "-1 is never the stable charge. Its own record has further notes.", "r²SCAN": 0.02}]}]}